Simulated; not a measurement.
{"formula": "Ca2Pt3AuZn4", "space_group": "P-4m2", "property": "electric field gradients and quadrupole couplings", "method": {"name": "r²SCAN", "program": "dft", "known_error": "These runs use's own PAW data, which differ from the ground state's."}, "notes": ["The gradients are for atoms at rest. Vzz is the tensor's principal value of largest size. A coupling is the size of eQVzz/h, for the isotope's tabulated quadrupole moment Q (Stone, IAEA, INDC(NDS)-0833, 2021). A site's number counts its element's sites in the structure's order.", "Spin–orbit coupling is left out, which can move the gradients at and beside Pt and Au. In our tests it moved some heavy elements' by next to nothing, and Bi's in Bi₂Se₃ by over half."], "values": {"sites": {"Ca": {"Vzz_1e21_V_per_m2": 1.95, "asymmetry": 0.16, "isotope": "43Ca", "quadrupole_coupling_size_MHz": 1.92, "highest_NQR_line_MHz": 0.411}, "Pt1": {"Vzz_1e21_V_per_m2": 10.6, "asymmetry": 0.0}, "Pt2": {"Vzz_1e21_V_per_m2": -18.2, "asymmetry": 0.03}, "Au": {"Vzz_1e21_V_per_m2": 21.1, "asymmetry": 0.0, "Vzz_axis": "along c", "isotope": "197Au", "quadrupole_coupling_size_MHz": 280, "highest_NQR_line_MHz": 140}, "Zn1": {"Vzz_1e21_V_per_m2": 0.6, "asymmetry": 0.0, "isotope": "67Zn", "quadrupole_coupling_size_MHz": 1.78, "highest_NQR_line_MHz": 0.534}, "Zn2": {"Vzz_1e21_V_per_m2": 0.41, "asymmetry": 0.0, "isotope": "67Zn", "quadrupole_coupling_size_MHz": 1.22, "highest_NQR_line_MHz": 0.365}, "Zn3": {"Vzz_1e21_V_per_m2": -6.84, "asymmetry": 0.47, "isotope": "67Zn", "quadrupole_coupling_size_MHz": 20.2, "highest_NQR_line_MHz": 5.82}}}, "structure": {"cell": {"a": 4.087, "c": 11.11}, "sites": [["Ca", "2g", 0, 0.5, 0.2563], ["Pt", "1a", 0, 0, 0], ["Pt", "2g", 0, 0.5, 0.6383], ["Au", "1b", 0.5, 0.5, 0], ["Zn", "1c", 0.5, 0.5, 0.5], ["Zn", "1d", 0, 0, 0.5], ["Zn", "2g", 0, 0.5, 0.8599]], "relaxed_in": "r²SCAN", "starting_structure": "a calculated one from the Alexandria database"}, "ground_state": {"method": "r²SCAN", "program": "dft", "energy_above_hull_meV_per_atom": 48, "magnetic_order": "none"}, "notes_on_the_results": {"notes": ["By Löwdin's projections in the DFT code, Au's d orbitals hold 9.72 electrons, and dxy + dx²−y² − (dxz + dyz)/2 − dz² is −0.03, with z along the axis of Vzz. These counts move charge from anions to cations, so they compare only between sites with like neighbours, and to about 0.03 electron. A positive imbalance makes Vzz more positive, but uneven p orbitals, which aren't counted, often outweigh it.", "The gradient at Pt1 and Pt2 is what is left of large parts that cancel.", "The gradient at Au is less sure than the known error says. Those of linear gold(I) were 11 to 38% too small, and those of square-planar gold(III) up to 1.9 mm/s off, most of all where the measured one is near zero.", "At Ca, Pt1, Pt2, Zn1, Zn2 and Zn3, a coarser mesh of k-points may change the gradient by up to a quarter, or by 0.04 × 10²¹ V/m² where it is small.", "We haven't compared a gradient at Pt1 and Pt2 with measurement, so the known error doesn't cover it."]}, "run_times": {"this_property": ["r²SCAN single point with electric field gradients (10 atoms, 2,000 k-points): 4.3 min on 4 vCPUs (Intel Xeon).", "r²SCAN single point with electric field gradients on a coarser k-mesh as a check (10 atoms, 968 k-points): 40 s on 4 vCPUs (Intel Xeon).", "r²SCAN single point (10 atoms, 432 k-points): 31 s on 4 vCPUs (AMD EPYC).", "Together these used 22 vCPU-minutes."]}}